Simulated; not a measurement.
{"formula": "GaS", "space_group": "R-3m", "property": "point defect", "of": {"defect": "F on S's site"}, "method": {"name": "HSE06 supercell at one k-point, with the atoms held where r²SCAN+rVV10 left them after a search in PBEsol, and corrected for its size", "program": "VASP 6.6.1, with our DFT code for the band gap and the permittivities, and pydefect 0.10.1 for the correction", "known_error": "Twenty donors' levels were 0.13 eV from measured ones on average, but the eight deeper than 0.1 eV were 0.3 off and the worst 1.2."}, "notes": ["Charges from +1 to −1 were calculated, in a supercell of 48 atoms whose images lie 10.8 Å apart. There, at one mean-value k-point, away from Γ, VASP relaxed eight defect structures with PBEsol, and then, with r²SCAN+rVV10, the best at each charge that the defect held. A relaxation stops, often at its first step in the second functional, once it is predicted to gain under 4 meV more in the first or 8 meV in the second, and that gain is counted. One that runs out of steps may have up to 50 meV left. The size correction (after Kumagai and Oba) uses a static permittivity of 5.4 to 9.5 by axis.", "Only the nearest neighbours are listed, so longer bonds may be left out.", "The remaining notes are on the crystal's structure and ground state.", "A real form can lie above another if it is made at high pressure or temperature. DFT can also misrank two forms, as r²SCAN puts rutile above anatase, and hcp Co above bcc.", "The gap in r²SCAN+rVV10 is typically 20 to 30% too narrow, by our tests."], "caution": "Some of these results are doubtful; see the notes after them.", "values": {"host_band_gap_eV": 2.42, "stable_charges": [1, -1], "further_charges_may_be_stable": true, "transition_levels": [{"charges": "+1/-1", "above_valence_band_eV": 1.33, "below_conduction_band_eV": 1.09}]}, "structure": {"cell": {"a": 3.588, "c": 23.256}, "sites": [["Ga", "6c", 0, 0, 0.0523], ["S", "6c", 0, 0, 0.2351]], "relaxed_in": "r²SCAN+rVV10", "starting_structure": "a calculated one from the Materials Project"}, "ground_state": {"method": "r²SCAN+rVV10", "program": "our DFT code", "energy_above_hull_meV_per_atom": 6, "magnetic_order": "none"}, "notes_on_the_results": {"notes": ["VASP then ran HSE06 on three of the defect's structures and on the perfect cell, with the atoms held. Those are the states that were stable in r²SCAN or might become so, and the hybrid hasn't tested any other charge. The valence-band top is the perfect cell's highest level, moved by r²SCAN's step from its k-point to the true top, and the gap of 2.4 eV is HSE06's by our DFT code.", "As the Fermi level rises through the gap, the defect's charge goes from +1 to −1. (+1/−1) lies 1.33 eV above the valence-band top and 1.09 eV below the conduction-band bottom. It takes more than one electron at once, but there the charge 0 lies 0.05 eV higher, so near that a negative U isn't shown.", "Counting from the valence-band top, the study from r²SCAN+rVV10's energies, in the same gap, has (+1/−1) at 1.23 eV.", "At a charge of +1, it has 3 Ga at 2.16 to 2.18 Å, where S had 3 Ga at 2.33 Å, and lies 0.7 Å off the site. At a charge of −1, it has 2 Ga at 1.90 to 2.12 Å, where S had 3 Ga at 2.33 Å (of which 1 Ga is now 2.95 Å away), and lies 0.9 Å off the site.", "HSE06 often makes so wide a gap too narrow, by a few tenths of an eV or, in the widest, by over 2 eV, so levels may lie further from one edge or both than is given, and one just inside the true gap may be missed.", "The remaining notes are on the crystal's structure and ground state.", "The crystal lies 6 meV per atom above another structure of this formula, a measured one (COD 9008966) in space group P6_3/mmc."]}, "run_times": {"this_property": ["Our DFT code, r²SCAN single point, 2 runs (4 atoms): 3 s (100 k-points) and 9 s (512 k-points) on 4 vCPUs (Intel Xeon).", "Our DFT code, r²SCAN single point with band energies, 3 runs (4 atoms): from 3 s (100 k-points, bands at 25 k-points) to 5 s (100 k-points, bands at 94 k-points) on 4 vCPUs, summing to 11 s.", "Our DFT code, HSE06 single point with band energies (4 atoms, 100 k-points, bands at 2 k-points): 8 s on 16 vCPUs (AMD EPYC).", "Our DFT code, r²SCAN DFPT Γ-point phonons, permittivity and Born charges with their ground state (4 atoms, 242 k-points, 512-point k-mesh for the density and further k-points of its own for the field's response): 44 s on 4 vCPUs (Intel Xeon 6975P-C).", "pydefect, finite-size charge corrections, 9 runs: 2 to 3 s each on 4 vCPUs (AMD EPYC), summing to 26 s.", "Its runs, timed or not, include those on the perfect crystal, and the semilocal search for the defect's structures."]}}